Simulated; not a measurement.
{"material": "amorphous SiO₂/largely crystalline HfO₂ with an oxide layer of 50% V and 50% W", "family": "dipole layers between amorphous silica and largely crystalline hafnia", "design": {"dopant": "V", "codopant": "W", "share": 50}, "added_cations_1e14_per_cm2": {"V": 3.63, "W": 3.63}, "method": "Learned potentials made this structure. NEP89 quenched the two films, and PET-MAD relaxed them, and then, with every mass set to 25 u, melted the middle of the stack at 5000 K, held it at 3200 K for 4.5 ps, cooled it to 1400 K in 9 ps and then to 100 K, and relaxed it. r²SCAN at 500 eV (PAW, Γ point, dipole correction) then relaxed it for up to 12 steps, towards 0.12 eV/Å. Atoms tagged 0 stayed where the potentials put them, and those tagged 2 moved as one body. The undoped stacks' and crystalline oxides' values were calculated beforehand in the DFT code, with the same PAW files. A threshold shift is the vacuum step of a blank, which is the same stack with a layer of HfO₂, less this stack's. Each film's order is measured by the strongest Bragg peak of its outermost 12 cations, which is 1 in a perfect crystal. With only that many atoms, even a glass has a sizeable peak by chance. They are mostly atoms that are held during the melt, so either film can be less ordered nearer the layer. A cell counts only if a chain of bonds to oxygen joins the silica to the hafnia. By our own rule, a bond is within 1.25 times the sum of two covalent radii, or 3.1 Å for Ag, Cd, Hg, Tl, Pb, Bi and Po. This test wasn't applied to the blank's cells, or to those of the check against measurements.", "check_against_measurements": "This method missed its check: for six elements, differences between mean shifts were 0.32 V off, where 0.25 was allowed and predicting no change gives 0.44. That supports a large change's direction, and not its size. The other quantities are unchecked. No measured shift was compared for V. No measured shift was compared for W.", "limits": "There is no silicon channel, gate metal or fixed charge, and the layer was put at the interface by hand. The potentials have no explicit long-range electrostatics. PET-MAD's energies favour large dipoles more than r²SCAN's do, so it probably exaggerates differences between layers. The slab's free faces can set its gap. The melt's height is fixed by an assumed volume for each oxide, which the added thickness mostly repeats.", "zero_of_the_shifts": "The blank only adds HfO₂ to HfO₂, which should shift nothing, yet its vacuum step lies 0.26 ± 0.05 V from that of the stack with no layer, for an unknown cause. So the zero of these shifts is unsure by about that much, and those from the blank were mostly more negative than the measured ones. This layer's mean shift is negative from the blank and positive from the stack with no layer, so the calculation doesn't show which way it moves a threshold.", "threshold_shift_of_all_cells_V": {"mean": -0.227, "standard_error": 0.069, "cells": 107, "mean_from_the_stack_with_no_layer": 0.031}, "r2SCAN": {"vacuum_step_hafnia_less_silica_eV": -0.75, "slab_gap_eV": 1.907, "highest_filled_state_shares": {"Si": 0.0, "O": 0.95, "Hf": 0.05, "V": 0.0, "W": 0.0}, "lowest_empty_state_shares": {"Si": 0.0, "O": 0.26, "Hf": 0.02, "V": 0.68, "W": 0.04}, "threshold_shift_V": -0.497, "largest_force_left_eV_per_angstrom": 0.121, "dopants": {"V": {"effective_coordination_number": 3.83, "oxygen_bond_angstrom": 1.719, "share_of_its_oxygens_on_Si": 0.19, "share_of_its_oxygens_on_Hf": 0.31}, "W": {"effective_coordination_number": 4.58, "oxygen_bond_angstrom": 1.834, "share_of_its_oxygens_on_Si": 0.15, "share_of_its_oxygens_on_Hf": 0.55}}, "strongest_Bragg_peak_of_the_outermost": {"Hf": 1.0, "Si": 0.47}, "fewest_bonds_to_cut_to_part_the_films": 5, "Si_O_Si_bridges": 45, "oxygens_on_one_Si": 6, "O_O_bonds": 0}, "structure_from_the_learned_potentials": {"cell_angstrom": [10.5, 10.5, 30.0], "elements": "Si O O O O O O Si O Si O O Si O Si Si O O O O O O O Si O Si Si Si O Si O O Si O Si O O O Si Si O O O O O O Si Si O O O O O O Si Si O O O O O Si Si O O O O Si O Si O Si Hf O O Hf O O Hf Hf Hf O O Hf O O Hf O O O O O O Hf Hf O O Hf O O O O O O O O Hf O O Hf O O Hf Hf O O Hf O O O O O O Hf O Hf O O O Hf O O O Hf Hf Hf Hf O O O O O Hf Hf O O O V W O V O O O O W O O O W W V O V O O O O O O O O O O", "tags": "111010101010111010011001010101100011111010010110000111001101001101000001211112221112221121212212111211121112221221221211222121111212212121212222111111111111111111111111111111", "positions_angstrom": [[7.023, 4.26, 11.864], [3.867, 9.668, 9.393], [0.473, 4.603, 12.449], [4.388, 4.452, 5.944], [1.985, 5.69, 10.608], [7.135, 4.186, 5.877], [2.196, 0.516, 10.944], [8.097, 5.47, 6.252], [6.656, 2.694, 12.092], [2.338, 1.19, 5.688], [6.501, 1.558, 9.629], [5.652, 2.505, 7.321], [4.861, 8.356, 9.324], [7.378, 6.735, 9.562], [9.723, 5.61, 12.332], [0.326, 8.301, 8.313], [8.216, 8.235, 11.499], [5.387, 7.601, 7.922], [7.51, 8.94, 6.855], [7.337, 0.222, 11.695], [3.104, 5.123, 12.908], [2.685, 3.723, 7.656], [7.8, 0.941, 7.446], [1.334, 1.906, 10.969], [9.202, 10.196, 5.3], [6.314, 1.382, 11.225], [0.176, 9.542, 5.631], [1.984, 4.641, 11.868], [9.549, 5.746, 5.552], [3.657, 0.532, 10.23], [9.657, 6.218, 10.816], [5.148, 8.707, 5.66], [6.307, 1.23, 8.093], [0.181, 9.492, 7.245], [2.337, 7.27, 10.491], [5.725, 5.115, 12.349], [9.461, 8.321, 9.173], [3.924, 7.291, 10.144], [7.312, 5.24, 8.964], [5.132, 10.328, 5.916], [8.338, 4.829, 12.65], [1.743, 5.409, 5.716], [5.978, 4.854, 8.158], [2.293, 3.098, 11.524], [0.517, 6.892, 7.523], [3.582, 1.815, 9.222], [4.579, 5.486, 13.455], [0.481, 6.482, 5.949], [0.49, 7.967, 5.163], [2.345, 2.781, 5.231], [3.814, 0.568, 5.371], [6.1, 8.903, 10.208], [1.524, 8.184, 9.423], [0.049, 1.612, 11.892], [2.765, 4.144, 6.086], [6.256, 7.944, 6.591], [7.383, 4.299, 10.273], [6.055, 8.85, 12.896], [8.501, 5.274, 7.828], [4.782, 0.842, 11.366], [6.557, 0.323, 5.253], [7.849, 10.387, 6.184], [6.917, 9.166, 11.581], [10.446, 8.402, 18.821], [1.267, 0.123, 5.059], [1.013, 2.371, 9.43], [5.297, 0.058, 7.542], [2.272, 2.344, 8.402], [1.971, 1.234, 7.272], [5.749, 4.013, 6.767], [7.004, 6.656, 5.972], [8.697, 7.384, 10.227], [9.935, 2.174, 24.506], [4.527, 3.947, 20.964], [7.034, 3.919, 21.263], [0.408, 5.63, 20.832], [7.12, 5.698, 19.352], [3.537, 3.923, 24.933], [2.094, 7.422, 23.411], [4.685, 5.671, 24.499], [3.051, 4.163, 19.464], [2.653, 7.88, 17.551], [4.586, 7.465, 21.157], [9.933, 5.674, 24.514], [5.935, 5.672, 22.914], [5.977, 0.421, 24.88], [0.433, 2.197, 20.698], [1.826, 3.872, 21.192], [8.785, 7.425, 24.941], [8.188, 7.778, 17.449], [8.788, 0.43, 24.941], [1.817, 7.369, 21.336], [8.786, 3.922, 24.936], [4.684, 9.169, 24.504], [0.485, 9.052, 20.776], [0.684, 9.167, 22.929], [4.362, 5.736, 19.25], [8.294, 3.936, 19.578], [1.572, 7.79, 14.973], [0.728, 3.925, 24.879], [7.103, 7.35, 21.27], [7.498, 9.159, 19.61], [9.613, 5.594, 19.233], [3.212, 9.17, 23.117], [8.286, 0.067, 17.561], [1.96, 0.685, 21.25], [3.165, 7.357, 19.75], [8.464, 2.175, 23.117], [0.728, 0.424, 24.879], [7.35, 7.424, 23.407], [6.852, 2.196, 19.342], [3.536, 7.422, 24.931], [9.935, 9.173, 24.516], [5.739, 5.658, 20.821], [8.463, 9.176, 23.13], [3.209, 5.672, 23.116], [8.182, 0.611, 19.535], [0.691, 2.173, 22.923], [4.742, 9.002, 15.748], [6.984, 0.477, 21.297], [0.683, 5.677, 22.927], [3.215, 2.171, 23.122], [5.978, 3.929, 24.879], [5.533, 2.157, 20.82], [3.537, 0.42, 24.935], [5.886, 9.092, 20.82], [1.839, 5.872, 19.381], [3.802, 2.198, 19.377], [2.328, 9.228, 19.762], [7.351, 0.425, 23.413], [9.774, 7.427, 21.065], [8.462, 5.675, 23.126], [5.976, 7.418, 24.875], [8.404, 7.29, 19.497], [7.348, 3.925, 23.407], [0.648, 7.813, 17.041], [4.683, 2.172, 24.512], [9.843, 0.212, 20.774], [5.937, 2.178, 22.929], [3.274, 4.29, 17.337], [0.727, 7.424, 24.889], [5.938, 9.168, 22.922], [2.099, 3.922, 23.406], [2.1, 0.421, 23.408], [0.318, 5.925, 16.734], [1.516, 10.135, 13.684], [6.103, 4.161, 17.34], [4.183, 8.726, 17.289], [0.863, 8.334, 13.463], [4.557, 0.214, 20.595], [8.368, 9.203, 16.542], [7.009, 6.871, 14.524], [4.524, 7.036, 13.905], [4.823, 4.6, 14.821], [10.178, 6.863, 13.289], [0.125, 4.167, 17.282], [1.346, 1.156, 18.95], [9.837, 1.21, 14.558], [10.023, 9.029, 15.935], [2.919, 0.527, 19.432], [4.785, 4.992, 16.642], [5.958, 8.045, 14.443], [8.903, 3.807, 17.456], [10.493, 0.508, 13.324], [1.046, 3.556, 18.77], [4.96, 8.492, 18.823], [1.917, 7.895, 12.004], [0.665, 3.26, 15.953], [9.802, 9.38, 13.113], [9.752, 3.92, 21.096], [3.573, 10.37, 17.808], [4.975, 6.751, 16.782], [7.197, 9.293, 15.336], [9.391, 2.194, 19.389]]}, "structure_after_r2SCAN": {"cell_angstrom": [10.5, 10.5, 30.0], "elements": "Si O O O O O O Si O Si O O Si O Si Si O O O O O O O Si O Si Si Si O Si O O Si O Si O O O Si Si O O O O O O Si Si O O O O O O Si Si O O O O O Si Si O O O O Si O Si O Si Hf O O Hf O O Hf Hf Hf O O Hf O O Hf O O O O O O Hf Hf O O Hf O O O O O O O O Hf O O Hf O O Hf Hf O O Hf O O O O O O Hf O Hf O O O Hf O O O Hf Hf Hf Hf O O O O O Hf Hf O O O V W O V O O O O W O O O W W V O V O O O O O O O O O O", "tags": "111010101010111010011001010101100011111010010110000111001101001101000001211112221112221121212212111211121112221221221211222121111212212121212222111111111111111111111111111111", "positions_angstrom": [[7.119, 4.196, 11.804], [3.873, 9.681, 9.39], [0.543, 4.62, 12.474], [4.388, 4.452, 5.944], [2.005, 5.699, 10.596], [7.135, 4.186, 5.877], [2.206, 0.514, 10.965], [8.097, 5.47, 6.252], [6.72, 2.65, 12.079], [2.338, 1.19, 5.688], [6.498, 1.546, 9.625], [5.652, 2.505, 7.321], [4.856, 8.36, 9.321], [7.388, 6.682, 9.604], [9.777, 5.606, 12.352], [0.326, 8.301, 8.313], [8.227, 8.209, 11.484], [5.387, 7.601, 7.922], [7.51, 8.94, 6.855], [7.355, 0.189, 11.665], [3.196, 5.059, 12.845], [2.685, 3.723, 7.656], [7.8, 0.941, 7.446], [1.333, 1.897, 10.976], [9.202, 10.196, 5.3], [6.332, 1.35, 11.22], [0.176, 9.542, 5.631], [2.026, 4.635, 11.838], [9.549, 5.746, 5.552], [3.658, 0.537, 10.237], [9.707, 6.216, 10.834], [5.148, 8.707, 5.66], [6.307, 1.23, 8.093], [0.181, 9.492, 7.245], [2.325, 7.289, 10.511], [5.802, 5.064, 12.198], [9.449, 8.287, 9.151], [3.918, 7.321, 10.165], [7.326, 5.209, 8.963], [5.132, 10.328, 5.916], [8.42, 4.751, 12.608], [1.743, 5.409, 5.716], [5.978, 4.854, 8.158], [2.31, 3.096, 11.472], [0.517, 6.892, 7.523], [3.58, 1.815, 9.223], [4.69, 5.337, 13.353], [0.481, 6.482, 5.949], [0.49, 7.967, 5.163], [2.345, 2.781, 5.231], [3.814, 0.568, 5.371], [6.13, 8.907, 10.148], [1.524, 8.192, 9.418], [0.087, 1.624, 11.952], [2.765, 4.144, 6.086], [6.256, 7.944, 6.591], [7.481, 4.214, 10.216], [6.045, 8.789, 12.817], [8.501, 5.274, 7.828], [4.795, 0.835, 11.365], [6.557, 0.323, 5.253], [7.849, 10.387, 6.184], [6.935, 9.142, 11.53], [10.724, 7.881, 18.556], [1.267, 0.123, 5.059], [1.006, 2.34, 9.427], [5.297, 0.058, 7.542], [2.272, 2.344, 8.402], [1.971, 1.234, 7.272], [5.749, 4.013, 6.767], [7.004, 6.656, 5.972], [8.723, 7.349, 10.232], [10.155, 1.638, 24.261], [4.776, 3.433, 20.705], [7.278, 3.386, 20.998], [0.645, 5.111, 20.582], [7.382, 5.189, 19.092], [3.757, 3.387, 24.687], [2.314, 6.886, 23.166], [4.905, 5.136, 24.254], [3.303, 3.625, 19.214], [2.898, 7.339, 17.375], [4.831, 6.917, 20.917], [10.153, 5.138, 24.269], [6.155, 5.136, 22.669], [6.197, -0.115, 24.635], [0.663, 1.675, 20.468], [2.059, 3.32, 20.932], [9.005, 6.889, 24.696], [8.542, 7.317, 17.113], [9.008, -0.106, 24.695], [2.037, 6.83, 21.091], [9.006, 3.386, 24.691], [4.904, 8.633, 24.259], [0.731, 8.525, 20.534], [0.904, 8.631, 22.684], [4.633, 5.206, 18.959], [8.557, 3.418, 19.31], [1.926, 7.506, 14.827], [0.948, 3.389, 24.634], [7.35, 6.835, 21.006], [7.726, 8.634, 19.307], [9.879, 5.078, 18.958], [3.432, 8.634, 22.872], [8.734, -0.419, 17.332], [2.181, 0.149, 21.024], [3.404, 6.827, 19.523], [8.684, 1.639, 22.872], [0.948, -0.112, 24.634], [7.57, 6.888, 23.162], [7.093, 1.666, 19.079], [3.757, 6.886, 24.686], [10.156, 8.637, 24.271], [5.996, 5.136, 20.563], [8.683, 8.64, 22.885], [3.429, 5.136, 22.87], [8.44, 0.085, 19.294], [0.911, 1.637, 22.678], [5.138, 8.729, 15.695], [7.225, -0.06, 21.039], [0.903, 5.141, 22.682], [3.436, 1.635, 22.877], [6.198, 3.393, 24.634], [5.786, 1.635, 20.57], [3.757, -0.116, 24.69], [6.14, 8.561, 20.578], [2.104, 5.327, 19.164], [4.053, 1.664, 19.144], [2.581, 8.696, 19.569], [7.571, -0.111, 23.167], [10.002, 6.911, 20.788], [8.682, 5.139, 22.881], [6.197, 6.882, 24.63], [8.668, 6.784, 19.202], [7.568, 3.389, 23.162], [0.937, 7.291, 16.777], [4.904, 1.636, 24.266], [10.075, -0.328, 20.526], [6.158, 1.642, 22.684], [3.542, 3.781, 17.099], [0.947, 6.888, 24.644], [6.158, 8.632, 22.677], [2.319, 3.386, 23.161], [2.32, -0.115, 23.163], [0.628, 5.412, 16.46], [1.525, 10.044, 13.873], [6.406, 3.764, 17.024], [4.447, 8.203, 17.11], [0.922, 8.272, 13.571], [4.79, -0.312, 20.378], [8.714, 8.78, 16.251], [7.215, 6.682, 14.208], [4.676, 6.865, 13.865], [4.985, 4.36, 14.64], [10.164, 6.844, 13.341], [0.419, 3.639, 16.992], [1.588, 0.635, 18.726], [9.649, 0.972, 14.527], [10.355, 8.535, 15.526], [3.155, 0.002, 19.232], [5.026, 4.608, 16.485], [6.141, 7.835, 14.276], [9.204, 3.26, 17.192], [10.531, 0.449, 13.338], [1.315, 3.027, 18.481], [5.201, 8.004, 18.646], [1.881, 7.903, 12.009], [0.971, 2.741, 15.656], [9.915, 9.385, 12.92], [9.989, 3.41, 20.842], [3.771, 9.831, 17.611], [5.207, 6.39, 16.588], [7.526, 9.017, 15.118], [9.634, 1.674, 19.162]]}, "notes_on_the_results": {"note": "This is one small cell. Its step scatters from cell to cell by 0.6 to 1.2 V, depending on the layer, so only the mean of many is a prediction. A state's shares are as the DFT code divides it among the atoms, and another division would give other shares. In 26 of the 107 cells in the mean, cutting 3 bonds or fewer would part the two films. The other 81 have a mean shift of −0.27 ± 0.08 V."}, "run_times": ["melt and quench of 2 cells with the learned potential PET-MAD, 64 runs (174 atoms): 2,150 to 5,982 s each on 4 vCPUs (AMD EPYC, Intel Xeon).", "r²SCAN relaxation, 128 runs (174 atoms): 134 to 1,128 s each on 16 vCPUs (AMD EPYC, Intel Xeon).", "HSE06 single point (174 atoms): 727 s on 16 vCPUs (AMD EPYC)."]}